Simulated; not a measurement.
{"formula": "Bi3O4F", "space_group": "P2/c", "property": "refractive index and optical absorption", "method": {"name": "r²SCAN by independent particles, moved to HSE06's gap, without excitons, local fields, phonons or spin–orbit coupling", "program": "dft", "known_error": "In our tests on 54 crystals with direct gaps over 1.2 eV, it missed the refractive index measured below the gap by 3% on average, while Abbe numbers were about a quarter too high, and absorption near the edge was often only half the measured."}, "notes": ["If p, d or f levels of Bi form a band edge, spin–orbit coupling mixes them, which can brighten a weak or forbidden transition, though not one that parity forbids, and can shrink the spread between polarisations.", "The onsets share the error of HSE06's gap. In our tests on 56 compounds of Tl, Pb or Bi, HSE06 without spin–orbit coupling missed the measured gap by 0.5 eV on average, and was usually too wide.", "Coordinates of k are in the reciprocal axes of the conventional cell.", "The remaining notes are on the crystal's structure and ground state.", "With spin–orbit coupling a gap in r²SCAN is usually too narrow, so it needn't be nearer the real one than the gap without."], "caution": "Some of these results are doubtful; see the notes after them.", "values": {"refractive_index_at_long_wavelengths": 2.13, "electronic_permittivity": 4.54, "refractive_index_at_589_nm": 2.21, "refractive_index_at_589_nm_by_polarisation": {"along b": 2.17, "at 38° from a": 2.2, "at 30° from c": 2.25}, "birefringence_at_long_wavelengths": 0.069, "birefringence_at_589_nm": 0.079, "abbe_number": 20, "onset_of_direct_absorption_at_1_per_μm_eV": 3.68, "onset_above_band_gap_eV": 0.33, "onset_of_direct_absorption_at_10_per_μm_eV": 4.45, "direct_absorption_at_589_nm_per_μm": 0, "efficiency_of_an_ideal_solar_cell_0.5_μm_thick_by_direct_absorption_percent": 0.6}, "structure": {"cell": {"a": 9.195, "b": 5.624, "c": 5.659, "beta": 98.47}, "sites": [["Bi", "2e", 0, 0.2003, 0.25], ["Bi", "4g", 0.3105, 0.2906, 0.8671], ["O", "4g", 0.1305, 0.082, 0.949], ["O", "4g", 0.2134, 0.4336, 0.534], ["F", "2f", 0.5, 0.3896, 0.25]], "relaxed_in": "r²SCAN", "starting_structure": "a calculated one from the Materials Project"}, "ground_state": {"method": "r²SCAN", "program": "dft", "energy_above_hull_meV_per_atom": 14, "magnetic_order": "none"}, "notes_on_the_results": {"notes": ["Every transition is moved up by 0.63 eV, which makes the least direct gap 3.60 eV, as in HSE06. The band gap in HSE06 is 3.35 eV, and without phonons nothing is absorbed between the two.", "The transition across r²SCAN's least direct gap, at a point near k = (0.5, 0.06, 0), is weak: its Kane energy 2|p|²/m is 0.70 eV, as a mean over polarisations. The first transition at that point whose mean Kane energy is 1 eV or more lies 0.74 eV higher.", "Some polarisation reaches 1 per μm at 3.61 eV, and at 4.12 eV all of them do, a spread of 0.51 eV. The first polarisation lies nearly perpendicular to the bc plane and the last along b, 90° apart.", "Up to 11 eV, the mean ε₂, smoothed, has a peak of 6.5 at 5.9 eV.", "Spin–orbit coupling, which is left out, narrows the least direct gap by 0.17 eV, and may move the onsets by as much.", "The remaining notes are on the crystal's structure and ground state.", "Learned potentials relaxed some other structures of this formula and put them higher, and DFT didn't calculate them, so one may still be lower.", "Without spin–orbit coupling, a wide gap in r²SCAN of an oxide of Bi is typically within about 10% of the measured edge of absorption."]}, "run_times": {"this_property": ["HSE06 single point with band energies (16 atoms, 32 k-points, bands at 2 k-points): 38 s on 16 vCPUs (AMD EPYC).", "r²SCAN single point with independent-particle optics, 2 runs (16 atoms, 60 k-points): 20 s (1 k-point for the optics, 29 empty bands) and 5.6 min (58 empty bands) on 4 vCPUs (AMD EPYC).", "Together these used 34 vCPU-minutes."]}}